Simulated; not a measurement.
{"material": "amorphous Zr₆₈P₁₉Si₈Pt₅", "nominal_atomic_percent": {"P": 19.0, "Pt": 5.0, "Si": 8.0, "Zr": 68.0}, "how_its_cells_were_made": "The learned potential PET-MAD-S 1.6 cooled 6 melts of about 100 atoms (starting temperature 2500 to 2800 K) at 28 to 31 K/ps, with its pressure corrected to DFT's, to 45% of their starting temperature, and then to 300 K in a few ps. VASP, in r²SCAN at one k-point, without spin, then relaxed each glass's atoms and volume at 0 K. So fast a quench leaves more disorder than a real glass has, and the composition may really crystallise or unmix.", "cells": 6, "density": {"method": "The volume that VASP's r²SCAN gave after the learned potential's quench.", "known_error": "Against 31 measured amorphous metals it was 3% high on average, and its root-mean-square error in a change was 9%.", "g_per_cm3": 6.65}, "resistivity": {"method": "Calculated by the Kubo–Greenwood formula, in r²SCAN without spin, by our plane-wave PAW DFT code, at 500 eV on a shifted 3×3×3 mesh. The formula's delta function is broadened to a half-width of 0.1 eV at 1/e of its height. The cells' conductivities are averaged over the axes and then over the cells. The structure is VASP's relaxed one, with no thermal motion, so the temperature enters only by the Fermi function. Spin–orbit coupling, localisation beyond the cell, and a real sample's impurities, voids and surfaces are left out.", "known_error": "It narrowly missed our bar on 93 measured amorphous metals with under 40% of Mn, Fe and Co. It was about 10% low on average, and the root-mean-square error of the logarithm was 26% (32% among films), against 53% for one constant. By a split made afterwards, the 71 that are based on transition metals give 21% against 28%, with 83% of clearly different pairs in the right order, where our bar is 85%. All ten that measure over 300 µΩ cm came out at 0.4 to 0.7 of that. Only one of the 93 held nitrogen, and none was a boride or phosphide of an early transition metal.", "numerical_tests": "In tests on other cells, a 4×4×4 mesh moved seven resistivities by −2 to +7%. In PBEsol, 200 atoms moved three glasses' by about 1%, and raised a better conductor's by 19%. Our own sum on VASP's matrix elements agreed within 3% in three cells, in r²SCAN and PBEsol.", "cautions": ["Some of these results are doubtful; see the notes after them."], "at_300_k_microohm_cm": 198.0, "its_standard_error_over_the_cells": 4.0, "by_cell_microohm_cm": {"1": 203.0, "2": 190.0, "3": 205.0, "4": 208.0, "5": 186.0, "6": 199.0}, "at_other_broadenings_microohm_cm": {"0.05 eV": 204.0, "0.2 eV": 193.0, "0.4 eV": 186.0}, "notes_on_the_results": {"cautions": ["In cells 1 and 4, the program found no broadening at which the conductivity is level at 300 K.", "Among the checked alloys that were calculated at 100 to 200 µΩ cm, one constant did as well as this method (22%), so a small difference from another such alloy may not be real."]}}, "thermal_conductivity": {"method": "The electrons' part is from the same Kubo–Greenwood sums, in r²SCAN without spin, by our plane-wave PAW DFT code. The vibrations' part is by the harmonic theory of Allen and Feldman, in r²SCAN without spin, by our plane-wave PAW DFT code. That relaxed the atoms of cells 1 and 2 again, and found the force constants by perturbation theory, at 500 eV and Γ with the levels smeared by 0.2 eV. They were interpolated to 4×4×4 wavevectors, and the theory's delta function was given a standard deviation of 0.52 to 0.55 meV. The structure is frozen at every temperature. Anharmonicity and the long free paths of sound waves are left out.", "known_error": "It failed our check on 17 totals from laboratories, with a root-mean-square error of the logarithm of 44%, against 42% for a guess from one resistivity for all. Without one paper's three Fe–Sn films, whose values are indirect, those are 27 and 39%. By a split made afterwards, the seven non-magnetic ones, all bulk glasses of Zr or Pd, give 9 and 15%, but are too few to judge by. The electrons' part has the resistivity's error. In five non-magnetic glasses the vibrations' part was 0.4 to 0.8 of what the measured total leaves after the Wiedemann–Franz law. Only room temperature was compared.", "total_at_300_k_w_per_m_k": 4.17, "electrons_part_at_300_k_w_per_m_k": 3.69, "their_lorenz_number_v2_per_k2": 2.44e-08, "vibrations_part_at_300_k_w_per_m_k": 0.48, "total_by_temperature_w_per_m_k": {"100 K": 1.62, "150 K": 2.29, "200 K": 2.92, "250 K": 3.55, "300 K": 4.17, "400 K": 5.42, "500 K": 6.7, "600 K": 8.0}}, "thermopower": {"method": "The same Kubo–Greenwood sums, in r²SCAN without spin, by our plane-wave PAW DFT code.", "known_error": "It isn't converged in the mesh or the broadening, and halving or doubling that flipped its sign in about a third of 270 alloys. In three papers' nine glasses, eight of them based on Ca or Ga, its sign was right, and its root-mean-square error was 4 µV/K, against 6 for guessing zero. It didn't follow their changes with composition.", "at_300_k_microvolt_per_k": 0.5, "its_standard_error_over_the_cells": 1.0, "at_other_broadenings_microvolt_per_k": {"0.05 eV": -0.9, "0.2 eV": 1.1}}, "density_of_states": {"method": "Our sums over the same levels, in r²SCAN without spin, by our plane-wave PAW DFT code, each broadened by exp(−x²/s²) with s = 0.15 eV, and counting both spins.", "known_error": "It wasn't checked against measurements. A measured Sommerfeld coefficient is larger than the bare one, by the electrons' coupling to vibrations and spins.", "at_the_fermi_level_per_ev_and_atom": 0.75, "bare_sommerfeld_coefficient_mj_per_k2_and_mole_of_atoms": 1.8, "by_depth_below_the_fermi_level_per_ev_and_atom": {"0.5 eV": 0.92, "1 eV": 0.98, "1.5 eV": 0.83, "2 eV": 0.5, "2.5 eV": 0.48, "3 eV": 0.5, "3.5 eV": 0.67, "4 eV": 0.89, "4.5 eV": 0.77, "5 eV": 0.56, "5.5 eV": 0.38, "6 eV": 0.09, "6.5 eV": 0.01, "7 eV": 0.0, "7.5 eV": 0.02, "8 eV": 0.15}}, "thermodynamics": {"method": "Our harmonic sums over the modes of cells 1 and 2, in r²SCAN without spin, by our plane-wave PAW DFT code, at constant volume and with no part for electrons or spins.", "known_error": "They weren't checked against measurements. They leave out anharmonicity, expansion, the glass transition and the configurational entropy.", "heat_capacity_j_per_g_k": {"100 K": 0.187, "150 K": 0.239, "200 K": 0.265, "250 K": 0.28, "300 K": 0.289, "400 K": 0.299, "500 K": 0.303, "600 K": 0.306}, "vibrational_entropy_at_300_k_j_per_k_and_mole_of_atoms": 32.7, "zero_point_energy_mev_per_atom": 34.0}, "run_times": ["r²SCAN ground state and Kubo–Greenwood sums in our DFT code, 6 runs (97 to 103 atoms): 226 to 278 s each on 16 vCPUs (AMD EPYC).", "r²SCAN relaxation, perturbation theory and Allen–Feldman sums in our DFT code, 2 runs (97 to 103 atoms): 670 to 2,882 s each on 16 vCPUs (AMD EPYC)."]}